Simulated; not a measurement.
{"series": "Knocking atoms off Mo(110), with half a layer of O in threefold hollows (2×1), then modified (added F: 8 in the cell, or 7.2 per nm²), along the normal", "what_changes": "the kicked atoms", "about": "These values are gathered from the members' own records, and the series may have further members that aren't given here. A pair of members is compared in the methods that have both. The methods disagree on it if two put it in opposite orders, each by more than any stated margin, and it's otherwise too close to tell if one is within that margin. Signs are counted likewise. A percentage is null where the mean size is within the margin. Agreement between methods doesn't show that they're right.", "quantities": [{"quantity": "the least kick that takes it off, in eV", "methods_and_checks": ["Molecular dynamics in r²SCAN in VASP, on few k-points, with each threshold found to within 3%. Where surfaces are compared, each has one site, chosen for its few bonds to the host, and beside a foreign atom if any is. It needn't be the easiest site. A group's atoms all get the same velocity, and the threshold for a recoil of just one of them could be quite different. A sample was searched again in other functionals. Three thresholds in r²SCAN were checked against electron-beam damage. A threshold's largest part is the energy to free an atom, which was checked by 24 elements' cohesive energies, without zero-point or spin–orbit terms. In r²SCAN those are a mean of 0.36 eV (6%) off, and the differences between elements 0.51 eV (25%), of which 94% have the right sign. The three thresholds meet the marks that were set beforehand, but those differences miss theirs, of 20%, so a comparison between elemental solids is rough."], "members": [{"member": "F from atom 53, with 3 bonds to Mo", "r²SCAN": 5.11}, {"member": "MoO from atom 42, with 14 bonds to F, Mo and O", "note": "MoF leaves. It probably has to squeeze past another atom.", "r²SCAN": 14.9}]}, {"quantity": "the frozen removal energy, in eV", "methods_and_checks": ["In VASP, on few k-points. The energy to take the kicked atoms far away with every atom frozen, theirs and the slab's, as single points on the r²SCAN structure. The slab and the free atoms are each neutral, and each the lowest that a few starting spins led to. The other methods start from r²SCAN's electronic states, and only rVV10 has long-range dispersion. Nothing relaxes, so it's more than a desorption energy. It can't be measured."], "members": [{"member": "F from atom 53, with 3 bonds to Mo", "r²SCAN": 4.87, "r²SCAN+rVV10": 4.99, "PBEsol": 5.16, "RPBE": 4.32}, {"member": "MoO from atom 42, with 14 bonds to F, Mo and O", "r²SCAN": 10.75, "r²SCAN+rVV10": 11.29, "PBEsol": 12.07, "RPBE": 9.22}], "agreement": {"margin": 0.1, "all methods": {"on_each_member's_sign": {"agree": 2, "disagree": 0}, "on_each_pair's_order": {"agree": 1, "disagree": 0}}, "r²SCAN+rVV10 against r²SCAN": {"on_each_member's_sign": {"agree": 2, "disagree": 0}, "on_each_pair's_order": {"agree": 1, "disagree": 0}, "mean_difference": 0.33, "mean_absolute_difference_as_percent_of_the_mean_size": 4.2, "mean_absolute_difference_in_changes_between_members_as_percent_of_their_mean_size": 7.1}, "PBEsol against r²SCAN": {"on_each_member's_sign": {"agree": 2, "disagree": 0}, "on_each_pair's_order": {"agree": 1, "disagree": 0}, "mean_difference": 0.805, "mean_absolute_difference_as_percent_of_the_mean_size": 10.3, "mean_absolute_difference_in_changes_between_members_as_percent_of_their_mean_size": 17.5}, "RPBE against r²SCAN": {"on_each_member's_sign": {"agree": 2, "disagree": 0}, "on_each_pair's_order": {"agree": 1, "disagree": 0}, "mean_difference": -1.04, "mean_absolute_difference_as_percent_of_the_mean_size": 13.3, "mean_absolute_difference_in_changes_between_members_as_percent_of_their_mean_size": 16.7}}}]}